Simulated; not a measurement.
{"formula": "C24H18Cl4N2O8", "space_group": "P-1", "property": "Bader charges", "method": {"name": "r²SCAN+rVV10, with Bader's analysis of the density", "program": "our DFT code", "known_error": "In our tests on over 100 crystals, our DFT code's and VASP's mean charges of an element differed by 0.01 e in the median, and by about 0.3 e at most, in perchlorates, where our DFT code's match a calculation with all the electrons."}, "notes": ["Sites are numbered by element in the order of the structure's list, and are given only where an element's atoms differ by 0.05 e or more.", "A Bader charge is not an oxidation state: in a salt it's usually smaller, and in an alloy it also counts how the atoms share the space.", "Our own script averages the atoms' charges, and gives any maximum of the density on a bond between two like atoms of a non-metal or metalloid to those atoms."], "caution": "The crystal's structure or ground state is in some doubt; see the notes after the results.", "structure": {"cell": {"a": 4.975, "b": 9.325, "c": 13.137, "alpha": 96.86, "beta": 100.05, "gamma": 104.4}, "sites": [["C", "2i", 0.0172, 0.388, 0.3719], ["C", "2i", 0.0487, 0.0942, 0.9212], ["C", "2i", 0.0918, 0.5536, 0.2382], ["C", "2i", 0.1154, 0.8715, 0.994], ["C", "2i", 0.1379, 0.0205, 0.4123], ["C", "2i", 0.141, 0.4314, 0.2808], ["C", "2i", 0.1371, 0.1003, 0.5978], ["C", "2i", 0.1508, 0.9684, 0.9198], ["C", "2i", 0.2598, 0.1156, 0.5132], ["C", "2i", 0.3067, 0.3526, 0.235], ["C", "2i", 0.3682, 0.5234, 0.1142], ["C", "2i", 0.4227, 0.3989, 0.1515], ["H", "2i", 0.0365, 0.3793, 0.733], ["H", "2i", 0.1057, 0.7298, 0.645], ["H", "2i", 0.1225, 0.5438, 0.6093], ["H", "2i", 0.1531, 0.1596, 0.7496], ["H", "2i", 0.1548, 0.6843, 0.1248], ["H", "2i", 0.1852, 0.4023, 0.4412], ["H", "2i", 0.3428, 0.2537, 0.2648], ["H", "2i", 0.4505, 0.5724, 0.0518], ["H", "2i", 0.4498, 0.6624, 0.885], ["O", "2i", 0.0796, 0.1867, 0.8586], ["O", "2i", 0.2063, 0.7592, 0.9964], ["O", "2i", 0.2431, 0.0308, 0.3351], ["O", "2i", 0.2454, 0.1888, 0.6877], ["N", "2i", 0.2034, 0.5949, 0.1574], ["Cl", "2i", 0.3458, 0.9341, 0.8267], ["Cl", "2i", 0.428, 0.7472, 0.4769]], "relaxed_in": "r²SCAN+rVV10", "starting_structure": "a measured one from the Crystallography Open Database"}, "values": {"mean_charges_e": {"C": 0.4, "H": 0.21, "O": -1.2, "N": -1.37, "Cl": -0.24}, "charges_of_unlike_sites_e": {"C1": -0.02, "C2": 0.88, "C3": 0.51, "C4": 0.96, "C5": 1.05, "C6": 0.05, "C7": 0.73, "C8": 0.05, "C9": 0.08, "C10": -0.02, "C11": 0.5, "C12": 0.0, "H1": 0.13, "H2": 0.07, "H3": 0.02, "H4": 0.67, "H5": 0.56, "H6": 0.04, "H7": 0.12, "H8": 0.13, "H9": 0.15, "O1": -1.23, "O2": -1.21, "O3": -1.15, "O4": -1.22}, "mean_basin_volumes_Å3": {"C": 8.9, "H": 4.9, "O": 16.3, "N": 13.7, "Cl": 27.2}}, "ground_state": {"method": "r²SCAN+rVV10", "program": "our DFT code", "energy_above_hull_meV_per_atom": 290, "magnetic_order": "none"}, "notes_on_the_results": {"notes": ["The remaining notes are on the crystal's structure and ground state.", "In our tests on crystals of molecules, so narrow a gap in r²SCAN+rVV10 was typically 25 to 40% narrower than HSE06's, which may itself be too narrow."]}, "run_times": {"this_property": ["Our DFT code, r²SCAN+rVV10 single point with Bader charges (56 atoms, 80 k-points): 33 s on 16 vCPUs (AMD EPYC)."]}}